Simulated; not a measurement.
{"formula": "C7H11N3O3", "space_group": "P-1", "property": "band gap", "method": {"name": "HSE06, without phonons or spin–orbit coupling, but for the values that name the coupling", "program": "dft", "known_error": ""}, "notes": ["HSE06's band edges were sought on its k-mesh, at points where the ground state's bands lie at or near their edges, and where its own levels pointed to a narrower gap. So a place that symmetry doesn't fix is usually taken from those bands, and is only rough.", "Coordinates of k are in the reciprocal axes of the conventional cell."], "structure": {"cell": {"a": 6.432, "b": 7.66, "c": 9.589, "alpha": 105.45, "beta": 105.65, "gamma": 104.64}, "sites": [["C", "2i", 0.0636, 0.1972, 0.2388], ["C", "2i", 0.1009, 0.1829, 0.3801], ["C", "2i", 0.2224, 0.5399, 0.346], ["C", "2i", 0.2515, 0.3814, 0.6631], ["C", "2i", 0.264, 0.5322, 0.4919], ["C", "2i", 0.3491, 0.5876, 0.736], ["C", "2i", 0.4332, 0.6954, 0.9051], ["H", "2i", 0.012, 0.9285, 0.8667], ["H", "2i", 0.0549, 0.0467, 0.3976], ["H", "2i", 0.0678, 0.265, 0.8435], ["H", "2i", 0.0818, 0.3715, 0.1095], ["H", "2i", 0.1821, 0.8063, 0.1501], ["H", "2i", 0.2683, 0.676, 0.3277], ["H", "2i", 0.3522, 0.6087, 0.9625], ["H", "2i", 0.4159, 0.1271, 0.7262], ["H", "2i", 0.3803, 0.2661, 0.0412], ["H", "2i", 0.473, 0.9353, 0.6862], ["H", "2i", 0.3969, 0.8297, 0.9285], ["O", "2i", 0.0185, 0.7312, 0.086], ["O", "2i", 0.2125, 0.2479, 0.7177], ["O", "2i", 0.4583, 0.9227, 0.2745], ["N", "2i", 0.1221, 0.3742, 0.2227], ["N", "2i", 0.1996, 0.3508, 0.5079], ["N", "2i", 0.3548, 0.6739, 0.6314]], "relaxed_in": "r²SCAN+rVV10", "starting_structure": "a measured one from the Crystallography Open Database"}, "values": {"band_gap_eV": 2.75, "gap_type": "indirect", "valence_top_at": "near k = (0.14, 0.19, −0.06)", "conduction_bottom_at": "zone-boundary point k = (0.5, 0, −0.5)", "least_direct_gap_eV": 2.79, "least_direct_gap_at": "zone-boundary point k = (0.5, 0, −0.5)", "band_gap_with_spin_orbit_eV": 2.75}, "ground_state": {"method": "r²SCAN+rVV10", "program": "dft", "energy_above_hull_meV_per_atom": 167, "band_gap_eV": 2.12, "magnetic_order": "none"}, "notes_on_the_results": {"notes": ["Spin–orbit coupling doesn't change the gap in r²SCAN on this structure, and so is taken not to change HSE06's."]}, "run_times": {"this_property": ["HSE06 single point with band energies (48 atoms, 36 k-points, bands at 7 k-points): 23 s on 32 vCPUs (AMD EPYC).", "r²SCAN single point, 2 runs (48 atoms): 7 s (36 k-points) and 16 s (120 k-points) on 16 vCPUs (AMD EPYC).", "r²SCAN single point with band energies, 3 runs (48 atoms, 36 k-points): from 10 s (bands at 15 k-points) to 26 s (bands at 117 k-points) on 16 vCPUs (AMD EPYC), summing to 48 s.", "r²SCAN+SOC single point with band energies (48 atoms, 36 k-points, with a search for the band edges over many further k-points): 24 s on 16 vCPUs (AMD EPYC).", "Together these used 38 vCPU-minutes.", "Of these, the runs added for a study of the band edges with spin–orbit coupling (methods run: r²SCAN, r²SCAN+SOC) used 25 vCPU-minutes.", "A calculation may also rest on runs that weren't added for it."]}}